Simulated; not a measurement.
{"series": "Scattering at one chosen face of each conductor, with one adsorbed N in the cell", "what_changes": "the conductor, and with it the face", "about": "These values are gathered from the members' own records, and the series may have further members that aren't given here. A pair of members is compared in the methods that have both. The methods disagree on it if two put it in opposite orders, each by more than any stated margin, and it's otherwise too close to tell if one is within that margin. Signs are counted likewise. A percentage is null where the mean size is within the margin. Agreement between methods doesn't show that they're right.", "quantities": [{"quantity": "the defect's cross-section, in Å²", "methods_and_checks": ["Plane-wave PAW DFT in the DFT code gave the probabilities with which the face reflects each Bloch state at the Fermi level of a half-infinite crystal into each other one. Boltzmann's equation then gave what that costs a current along the face, with the crystal's own band velocities and one mean free path for all states. Nothing is fitted. Structures were relaxed in r²SCAN (with rVV10 under a sheet), in cells about 1 nm wide, but for steps and ordered layers. A learned potential first relaxed any defects and roughness, and annealed or melted any cover that was laid at random, which may have ordered. All methods share those structures. Faces and their endings were chosen by their geometry, and not by their energies. drift_lost is 0 for a face that keeps every electron's velocity along it, and 1 for a diffuse one, and it passes 1 where electrons are turned back. One minus it is the specularity that gives a thick film the same resistivity under Fuchs' boundary condition on this crystal's own Fermi surface. That isn't the one that the free-electron formula would fit, nor the share that keeps its wavevector. The added resistivity times the thickness is for one such face on a film that is much thicker than the mean free path, and doesn't depend on that path. Both are means over the current's directions in the face, unless one is named. A point defect's cross-section is the rise in drift_lost over the flat bare face's, times the area for each defect. The atoms are frozen. Left out are roughness on scales beyond the cell, any conduction by surface states or by a covering layer itself, collisions while an electron lingers at the face, and a thin film's own quantised bands. This method missed its lab check. The main method differed from 14 measured rises in resistivity of thin single-crystal films, of 6 elemental metals, by a factor of 1.8 on average (all too low), with a guessed roughness or cover and the other face diffuse. In the one magnet it was over fourfold too low. It differed from 12 measured effects of covering or roughening a face by a factor of 2.0 on average, and on differences between one metal's covers did hardly better than predicting none. Nearly all of those measurements are from one laboratory. No compound has a firm check. Earlier calculations of scattering at faces missed too. For adsorbates in eight small cells, a cutoff of 570 eV, a thicker slab and a denser self-consistent mesh each moved drift_lost by at most 1.5%, four times the summed k-points by at most 3% (but one bare face's by 7%), and a deeper and finer relaxation by at most 6%. Cells 1.5 times as wide moved it by at most 3% for four rough faces and by +13% for an oxidised one, and raised four lone adsorbates' cross-sections by 0 to 23%. A smearing of 0.2 eV can itself change a face's reflections. Quantum wave packets, in tight-binding models fitted to DFT, were run on wide unrelaxed films 4 to 10 nm thick, with a lifetime of 15 fs. Their rise over the bulk's resistivity was the following multiple of this model's for the same finite film: 1.07 to 1.4 for rough Cu(111) and Cu(100), 1.4 to 1.6 for rough Rh(111), 1.6 to 2.4 for rough Mo(100), 0.8 to 0.9 for flat Cu(111), 1.2 to 1.3 for flat Rh(111), and 1.6 to 1.9 for flat Mo(100). On flat Cu(100) they gave a rise of 2 to 4%, where this model gives under 0.5%."], "members": [{"member": "Cu(111)", "note": "It has one in each 89 Å².", "r²SCAN": 30.9, "PBEsol": 30.9, "LAK": 30.3}, {"member": "Al(111)", "note": "It has one in each 111 Å².", "r²SCAN": 23.6, "PBEsol": 20.0, "LAK": 25.1}, {"member": "Al3Hf(112)", "note": "It has one in each 116 Å².", "r²SCAN": 22.7, "PBEsol": 21.1, "LAK": 22.1, "PBEsol+SOC": 21.1}, {"member": "Al3Li(111)", "note": "It has one in each 111 Å².", "r²SCAN": 6.5, "PBEsol": 8.5, "LAK": 5.8}, {"member": "Al3Lu(111)", "note": "It has one in each 120 Å².", "r²SCAN": 6.8, "LAK": 8.1}, {"member": "Al3Ti(112)", "note": "It has one in each 110 Å².", "r²SCAN": 19.2, "PBEsol": 18.5, "LAK": 17.5}, {"member": "Al3Y(0001)", "note": "It has one in each 137 Å². Even the face's atoms over 4.8 Å from the defect moved by 0.30 Å rms, so its cross-section may include a change of the whole cell's reconstruction, and not be a lone defect's.", "r²SCAN": 49.9, "PBEsol": 51.7, "LAK": 48.1}, {"member": "AuAl(010)", "note": "It has one in each 160 Å². Even the face's atoms over 4.8 Å from the defect moved by 0.22 Å rms, so its cross-section may include a change of the whole cell's reconstruction, and not be a lone defect's. Its own record has a further doubt."}, {"member": "AuAl2(110)", "note": "It has one in each 153 Å². In this cell the flat bare face is reconstructed, with its outermost atoms 0.11 Å rms off the crystal's period. It may differ in another cell or when warm. Even the face's atoms over 4.8 Å from the defect moved by 0.21 Å rms, so its cross-section may include a change of the whole cell's reconstruction, and not be a lone defect's.", "r²SCAN": 56.6, "PBEsol": 56.0, "LAK": 57.3, "PBEsol+SOC": 61.5}, {"member": "B2-RuSi(110)", "note": "It has one in each 96 Å². Its own record has a doubt."}, {"member": "Co(0001)"}, {"member": "CoAl(110)"}, {"member": "CoSi2(111), ending in Si that lies 0.77 Å above the next layer, of Co", "note": "It has one in each 147 Å².", "r²SCAN": 62.0, "PBEsol": 59.9, "LAK": 63.3}, {"member": "Cr3Si(100), ending in Cr and Si"}, {"member": "Cu2Al3(11-20)", "note": "It has one in each 142 Å². Its own record has a doubt."}, {"member": "Cu3Al(100)", "note": "It has one in each 92 Å².", "r²SCAN": 40.8, "PBEsol": 40.9, "LAK": 40.4}, {"member": "CuAl(001), ending in Al that lies 0.22 Å above the next layer, of Al (cut 1)", "note": "It has one in each 146 Å². In this cell the flat bare face is reconstructed, with its outermost atoms 0.42 Å rms off the crystal's period. It may differ in another cell or when warm.", "r²SCAN": 25.2, "PBEsol": 26.4, "LAK": 23.5}, {"member": "CuAl2(110), ending in Al that lies 1.35 Å above the next layer, of Al (cut 1)", "note": "It has one in each 163 Å².", "r²SCAN": 44.1, "PBEsol": 43.5, "LAK": 43.1}, {"member": "Ir(111)", "note": "It has one in each 102 Å².", "r²SCAN": 20.1, "PBEsol": 18.4, "LAK": 22.1, "PBEsol+SOC": 19.9}, {"member": "IrAl(110)", "note": "It has one in each 101 Å². Its own record has a doubt."}, {"member": "L12-Al3Zr(111)", "note": "It has one in each 116 Å². Its own record has a doubt."}, {"member": "Mo(110)", "note": "It has one in each 112 Å².", "r²SCAN": 34.1, "PBEsol": 33.3, "LAK": 35.9}, {"member": "Ni2Al3(11-20)", "note": "It has one in each 135 Å².", "r²SCAN": 46.8, "PBEsol": 44.3, "LAK": 47.5}, {"member": "NiAl(110)", "note": "It has one in each 93 Å².", "r²SCAN": 32.7, "PBEsol": 33.9, "LAK": 30.6}, {"member": "NiSi(010)", "note": "It has one in each 114 Å².", "r²SCAN": 39.2, "PBEsol": 38.4, "LAK": 38.6}, {"member": "NiSi2(111), ending in Si that lies 0.78 Å above the next layer, of Ni", "note": "It has one in each 151 Å².", "r²SCAN": 7.3, "PBEsol": 7.8, "LAK": 6.2}, {"member": "OsAl(110)", "note": "It has one in each 102 Å². In this cell the flat bare face is reconstructed, with its outermost atoms 0.16 Å rms off the crystal's period. It may differ in another cell or when warm.", "r²SCAN": 12.2, "PBEsol": 13.4, "LAK": 13.6, "PBEsol+SOC": 19.6}, {"member": "Pd2Si(0001), ending in Pd and Si that lies 1.75 Å above the next layer, of Pd and Si (cut 1)", "note": "It has one in each 145 Å².", "r²SCAN": 64.8, "PBEsol": 66.8, "LAK": 63.8}, {"member": "PdSi(010)", "note": "It has one in each 137 Å².", "r²SCAN": 40.5, "PBEsol": 41.2, "LAK": 37.9}, {"member": "Pt2Al3(01-12)", "note": "It has one in each 151 Å².", "r²SCAN": 31.3, "PBEsol": 30.8, "LAK": 31.6, "PBEsol+SOC": 30.0}, {"member": "Pt2Si(112)", "note": "It has one in each 137 Å².", "PBEsol": 8.9, "PBEsol+SOC": 7.8}, {"member": "PtAl2(110)", "note": "It has one in each 148 Å².", "r²SCAN": 45.0, "PBEsol": 45.6, "LAK": 44.6, "PBEsol+SOC": 45.0}, {"member": "PtSi(010)", "note": "It has one in each 134 Å².", "r²SCAN": 52.8, "PBEsol": 51.0, "LAK": 52.7, "PBEsol+SOC": 49.7}, {"member": "Rh(111)", "note": "It has one in each 100 Å².", "r²SCAN": 15.6, "PBEsol": 15.5}, {"member": "Rh2Si(010)", "note": "It has one in each 80 Å². Its own record has a doubt."}, {"member": "RhAl(110)", "note": "It has one in each 100 Å². Its own record has a doubt."}, {"member": "RhSi(010)", "note": "It has one in each 141 Å².", "PBEsol": 19.2, "LAK": 20.0}, {"member": "Ru(0001)", "note": "It has one in each 101 Å².", "r²SCAN": 41.4, "PBEsol": 41.5}, {"member": "Ru2Al3(110)", "note": "It has one in each 155 Å².", "r²SCAN": 18.8, "PBEsol": 21.1, "LAK": 24.1}, {"member": "RuAl(110)", "note": "It has one in each 101 Å².", "r²SCAN": 18.6, "PBEsol": 19.2}, {"member": "ScAl(110)", "note": "It has one in each 129 Å². In this cell the flat bare face is reconstructed, with its outermost atoms 0.30 Å rms off the crystal's period. It may differ in another cell or when warm.", "r²SCAN": 18.0, "PBEsol": 20.4}, {"member": "TiAl(111)", "note": "It has one in each 111 Å².", "r²SCAN": 6.0, "PBEsol": 5.0, "LAK": 7.7}, {"member": "TiSi2(001)", "note": "It has one in each 157 Å². In this cell the flat bare face is reconstructed, with its outermost atoms 0.16 Å rms off the crystal's period. It may differ in another cell or when warm.", "r²SCAN": 21.6, "PBEsol": 20.5, "LAK": 22.7}, {"member": "V3Si(100), ending in Si and V"}, {"member": "VSi2(0001)"}, {"member": "W(110)", "note": "It has one in each 114 Å².", "r²SCAN": 35.3, "PBEsol": 33.3, "LAK": 33.8, "PBEsol+SOC": 35.1}, {"member": "Zr3Al(111)"}]}, {"quantity": "the rise in resistivity times thickness for one defect on each nm², in µΩ cm nm", "methods_and_checks": ["Plane-wave PAW DFT in the DFT code gave the probabilities with which the face reflects each Bloch state at the Fermi level of a half-infinite crystal into each other one. Boltzmann's equation then gave what that costs a current along the face, with the crystal's own band velocities and one mean free path for all states. Nothing is fitted. Structures were relaxed in r²SCAN (with rVV10 under a sheet), in cells about 1 nm wide, but for steps and ordered layers. A learned potential first relaxed any defects and roughness, and annealed or melted any cover that was laid at random, which may have ordered. All methods share those structures. Faces and their endings were chosen by their geometry, and not by their energies. drift_lost is 0 for a face that keeps every electron's velocity along it, and 1 for a diffuse one, and it passes 1 where electrons are turned back. One minus it is the specularity that gives a thick film the same resistivity under Fuchs' boundary condition on this crystal's own Fermi surface. That isn't the one that the free-electron formula would fit, nor the share that keeps its wavevector. The added resistivity times the thickness is for one such face on a film that is much thicker than the mean free path, and doesn't depend on that path. Both are means over the current's directions in the face, unless one is named. A point defect's cross-section is the rise in drift_lost over the flat bare face's, times the area for each defect. The atoms are frozen. Left out are roughness on scales beyond the cell, any conduction by surface states or by a covering layer itself, collisions while an electron lingers at the face, and a thin film's own quantised bands. This method missed its lab check. The main method differed from 14 measured rises in resistivity of thin single-crystal films, of 6 elemental metals, by a factor of 1.8 on average (all too low), with a guessed roughness or cover and the other face diffuse. In the one magnet it was over fourfold too low. It differed from 12 measured effects of covering or roughening a face by a factor of 2.0 on average, and on differences between one metal's covers did hardly better than predicting none. Nearly all of those measurements are from one laboratory. No compound has a firm check. Earlier calculations of scattering at faces missed too. For adsorbates in eight small cells, a cutoff of 570 eV, a thicker slab and a denser self-consistent mesh each moved drift_lost by at most 1.5%, four times the summed k-points by at most 3% (but one bare face's by 7%), and a deeper and finer relaxation by at most 6%. Cells 1.5 times as wide moved it by at most 3% for four rough faces and by +13% for an oxidised one, and raised four lone adsorbates' cross-sections by 0 to 23%. A smearing of 0.2 eV can itself change a face's reflections. Quantum wave packets, in tight-binding models fitted to DFT, were run on wide unrelaxed films 4 to 10 nm thick, with a lifetime of 15 fs. Their rise over the bulk's resistivity was the following multiple of this model's for the same finite film: 1.07 to 1.4 for rough Cu(111) and Cu(100), 1.4 to 1.6 for rough Rh(111), 1.6 to 2.4 for rough Mo(100), 0.8 to 0.9 for flat Cu(111), 1.2 to 1.3 for flat Rh(111), and 1.6 to 1.9 for flat Mo(100). On flat Cu(100) they gave a rise of 2 to 4%, where this model gives under 0.5%."], "members": [{"member": "Cu(111)", "note": "It has one in each 89 Å².", "r²SCAN": 3.6, "PBEsol": 3.57, "LAK": 3.56}, {"member": "Al(111)", "note": "It has one in each 111 Å².", "r²SCAN": 2.24, "PBEsol": 1.78, "LAK": 2.42}, {"member": "Al3Hf(112)", "note": "It has one in each 116 Å².", "r²SCAN": 6.01, "PBEsol": 5.57, "LAK": 5.83, "PBEsol+SOC": 5.63}, {"member": "Al3Li(111)", "note": "It has one in each 111 Å².", "r²SCAN": 0.94, "PBEsol": 1.2, "LAK": 0.86}, {"member": "Al3Lu(111)", "note": "It has one in each 120 Å².", "r²SCAN": 1.5, "PBEsol": 1.56, "LAK": 1.78}, {"member": "Al3Ti(112)", "note": "It has one in each 110 Å².", "r²SCAN": 4.85, "PBEsol": 4.68, "LAK": 4.43}, {"member": "Al3Y(0001)", "note": "It has one in each 137 Å². Even the face's atoms over 4.8 Å from the defect moved by 0.30 Å rms, so its cross-section may include a change of the whole cell's reconstruction, and not be a lone defect's.", "r²SCAN": 29.93, "PBEsol": 31.51, "LAK": 27.56}, {"member": "AuAl(010)", "note": "It has one in each 160 Å². Even the face's atoms over 4.8 Å from the defect moved by 0.22 Å rms, so its cross-section may include a change of the whole cell's reconstruction, and not be a lone defect's. Its own record has a further doubt."}, {"member": "AuAl2(110)", "note": "It has one in each 153 Å². In this cell the flat bare face is reconstructed, with its outermost atoms 0.11 Å rms off the crystal's period. It may differ in another cell or when warm. Even the face's atoms over 4.8 Å from the defect moved by 0.21 Å rms, so its cross-section may include a change of the whole cell's reconstruction, and not be a lone defect's.", "r²SCAN": 10.06, "PBEsol": 9.85, "LAK": 10.18, "PBEsol+SOC": 12.26}, {"member": "B2-RuSi(110)", "note": "It has one in each 96 Å². Its own record has a doubt."}, {"member": "Co(0001)"}, {"member": "CoAl(110)"}, {"member": "CoSi2(111), ending in Si that lies 0.77 Å above the next layer, of Co", "note": "It has one in each 147 Å².", "r²SCAN": 11.71, "PBEsol": 11.13, "LAK": 12.06}, {"member": "Cr3Si(100), ending in Cr and Si"}, {"member": "Cu2Al3(11-20)", "note": "It has one in each 142 Å². Its own record has a doubt."}, {"member": "Cu3Al(100)", "note": "It has one in each 92 Å².", "r²SCAN": 6.82, "PBEsol": 6.59, "LAK": 7.13}, {"member": "CuAl(001), ending in Al that lies 0.22 Å above the next layer, of Al (cut 1)", "note": "It has one in each 146 Å². In this cell the flat bare face is reconstructed, with its outermost atoms 0.42 Å rms off the crystal's period. It may differ in another cell or when warm.", "r²SCAN": 5.9, "PBEsol": 6.11, "LAK": 5.52}, {"member": "CuAl2(110), ending in Al that lies 1.35 Å above the next layer, of Al (cut 1)", "note": "It has one in each 163 Å².", "r²SCAN": 5.77, "PBEsol": 5.43, "LAK": 5.8}, {"member": "Ir(111)", "note": "It has one in each 102 Å².", "r²SCAN": 1.18, "PBEsol": 1.08, "LAK": 1.31, "PBEsol+SOC": 1.24}, {"member": "IrAl(110)", "note": "It has one in each 101 Å². Its own record has a doubt."}, {"member": "L12-Al3Zr(111)", "note": "It has one in each 116 Å². Its own record has a doubt."}, {"member": "Mo(110)", "note": "It has one in each 112 Å².", "r²SCAN": 3.59, "LAK": 3.9}, {"member": "Ni2Al3(11-20)", "note": "It has one in each 135 Å².", "r²SCAN": 14.24, "PBEsol": 12.33, "LAK": 15.0}, {"member": "NiAl(110)", "note": "It has one in each 93 Å².", "r²SCAN": 4.53, "PBEsol": 4.67, "LAK": 4.25}, {"member": "NiSi(010)", "note": "It has one in each 114 Å².", "r²SCAN": 8.5, "PBEsol": 8.36, "LAK": 8.39}, {"member": "NiSi2(111), ending in Si that lies 0.78 Å above the next layer, of Ni", "note": "It has one in each 151 Å².", "r²SCAN": 2.21, "PBEsol": 2.22}, {"member": "OsAl(110)", "note": "It has one in each 102 Å². In this cell the flat bare face is reconstructed, with its outermost atoms 0.16 Å rms off the crystal's period. It may differ in another cell or when warm.", "r²SCAN": 1.33, "PBEsol": 1.45, "LAK": 1.51, "PBEsol+SOC": 2.28}, {"member": "Pd2Si(0001), ending in Pd and Si that lies 1.75 Å above the next layer, of Pd and Si (cut 1)", "note": "It has one in each 145 Å².", "r²SCAN": 32.32, "PBEsol": 34.62, "LAK": 30.71}, {"member": "PdSi(010)", "note": "It has one in each 137 Å².", "r²SCAN": 9.32, "PBEsol": 9.64, "LAK": 8.58}, {"member": "Pt2Al3(01-12)", "note": "It has one in each 151 Å².", "r²SCAN": 9.04, "PBEsol": 8.79, "LAK": 9.2, "PBEsol+SOC": 8.96}, {"member": "Pt2Si(112)", "note": "It has one in each 137 Å².", "r²SCAN": 2.65, "PBEsol": 2.68, "LAK": 2.45, "PBEsol+SOC": 2.43}, {"member": "PtAl2(110)", "note": "It has one in each 148 Å².", "r²SCAN": 6.54, "PBEsol": 6.61, "LAK": 6.49, "PBEsol+SOC": 6.95}, {"member": "PtSi(010)", "note": "It has one in each 134 Å².", "r²SCAN": 15.36, "PBEsol": 15.25, "LAK": 15.11, "PBEsol+SOC": 13.81}, {"member": "Rh(111)", "note": "It has one in each 100 Å².", "r²SCAN": 0.81, "PBEsol": 0.81, "LAK": 0.85}, {"member": "Rh2Si(010)", "note": "It has one in each 80 Å². Its own record has a doubt."}, {"member": "RhAl(110)", "note": "It has one in each 100 Å². Its own record has a doubt."}, {"member": "RhSi(010)", "note": "It has one in each 141 Å².", "r²SCAN": 37.75, "PBEsol": 36.7, "LAK": 40.56}, {"member": "Ru(0001)", "note": "It has one in each 101 Å².", "r²SCAN": 2.96, "PBEsol": 2.98, "LAK": 2.94}, {"member": "Ru2Al3(110)", "note": "It has one in each 155 Å².", "r²SCAN": 9.56, "PBEsol": 10.44, "LAK": 12.38}, {"member": "RuAl(110)", "note": "It has one in each 101 Å².", "r²SCAN": 2.02, "PBEsol": 2.08, "LAK": 2.07}, {"member": "ScAl(110)", "note": "It has one in each 129 Å². In this cell the flat bare face is reconstructed, with its outermost atoms 0.30 Å rms off the crystal's period. It may differ in another cell or when warm.", "r²SCAN": 6.8, "PBEsol": 7.76, "LAK": 6.71}, {"member": "TiAl(111)", "note": "It has one in each 111 Å².", "r²SCAN": 1.09, "LAK": 1.4}, {"member": "TiSi2(001)", "note": "It has one in each 157 Å². In this cell the flat bare face is reconstructed, with its outermost atoms 0.16 Å rms off the crystal's period. It may differ in another cell or when warm.", "r²SCAN": 3.56, "PBEsol": 3.39, "LAK": 3.71}, {"member": "V3Si(100), ending in Si and V"}, {"member": "VSi2(0001)"}, {"member": "W(110)", "note": "It has one in each 114 Å².", "r²SCAN": 5.14, "PBEsol": 4.47, "LAK": 5.52, "PBEsol+SOC": 5.53}, {"member": "Zr3Al(111)"}]}]}